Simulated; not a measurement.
{"formula": "KAcRhO3", "space_group": "C2/m", "property": "relaxed structure and formation energy", "method": {"name": "r²SCAN", "program": "dft", "known_error": "On oxides and halides in our tests, it missed measured formation enthalpies by 0.07 eV per atom and volumes by 1% on average."}, "notes": ["A learned potential took the relaxation's first steps, and DFT finished it. No distortion of lower symmetry was looked for, except any that an order of spins or orbitals brings, so the crystal may be unstable against one.", "The values with spin–orbit coupling rest on a further run, with no atom moved and the spins started along c. All the others leave it out.", "The hull is built from a list of measured and predicted phases of these elements, in the same method. Most of those were relaxed by a learned potential and then loosely by DFT, which in a few left the potential's cell as it was.", "In our tests the cohesive energies of 22 transition metals missed by 0.4 eV per atom on average, and a compound carries its elements' errors in proportion.", "The states at the Fermi level are averaged over about 0.1 eV.", "A label such as O1 counts that element's sites, in the structure's order.", "The formation energy is relative to bcc K, fcc Rh, fcc Ac and O₂ molecules.", "Our list of phases has no other structure of this formula, so none was compared.", "Actinium has no stable isotope, so this crystal is radioactive.", "Without a U, r²SCAN can turn an insulating oxide or halide with moments into a metal.", "The magnetic orders were compared without spin–orbit coupling, which is strong on Rh, and can change which is lowest.", "r²SCAN can give a metal moments that are too large, or that the real one lacks, and can choose the wrong order."], "structure": {"cell": {"a": 13.859, "b": 3.921, "c": 7.72, "beta": 106.54}, "sites": [["K", "4i", 0.139, 0, 0.0638], ["Rh", "4i", 0.4939, 0, 0.7241], ["Ac", "4i", 0.1514, 0, 0.5884], ["O", "4i", 0.0068, 0, 0.2806], ["O", "4i", 0.336, 0, 0.6353], ["O", "4i", 0.3508, 0, 0.206]], "relaxed_in": "r²SCAN", "before_relaxation": {"source": "a calculated one from the Alexandria database", "space_group": "C2/m", "cell": {"a": 13.977, "b": 3.925, "c": 7.872, "beta": 106.13}, "sites": [["K", "4i", 0.14, 0, 0.0625], ["Rh", "4i", 0.4936, 0, 0.72], ["Ac", "4i", 0.1517, 0, 0.5863], ["O", "4i", 0.0074, 0, 0.2824], ["O", "4i", 0.3344, 0, 0.6322], ["O", "4i", 0.3499, 0, 0.2109]]}}, "values": {"formation_energy_eV_per_atom": -2.132, "energy_above_hull_meV_per_atom": 52, "cohesive_energy_eV_per_atom": 5.19, "band_gap_eV": 0.0, "states_at_fermi_level_per_eV_per_atom": 0.13, "unenhanced_sommerfeld_coefficient_mJ_per_K2_per_mol_of_atoms": 0.31, "density_g_per_cm3": 6.89, "volume_Å3_per_atom": 16.76, "magnetic_order": "antiferromagnetic", "kind_of_order_is_decided_in_this_method": true, "net_moment_μB_per_formula_unit": 0.0, "formation_energy_with_spin_orbit_eV_per_atom": -2.131, "band_gap_with_spin_orbit_eV": 0.0, "states_at_fermi_level_with_spin_orbit_per_eV_per_atom": 0.16, "dimensions_of_bonding": 3, "is_polar": false, "nearest_neighbours_Å": {"Rh–O": 1.96, "Ac–O": 2.48, "K–O": 2.81}, "neighbours": {"K": "7 O at 2.81 to 2.98 Å", "Rh": "4 O (2 at 1.96, 1 at 2.07 and 1 at 2.10 Å) [RhO₄ square]", "Ac": "7 O at 2.48 to 2.66 Å", "O1": "2 Rh at 1.96 Å (178° apart), 2 Ac at 2.64 and 2.66 Å and 2 K at 2.81 and 2.85 Å", "O2": "1 Rh at 2.10 Å, 3 Ac (1 at 2.48 and 2 at 2.65 Å) and 2 K at 2.98 Å", "O3": "1 Rh at 2.07 Å, 2 Ac at 2.53 Å and 3 K (1 at 2.83 and 2 at 2.89 Å)"}, "shortest_distances_of_other_pairs_Å": {"Rh–Ac": 3.31, "K–Rh": 3.41, "Rh–Rh": 3.51, "K–K": 3.7, "K–Ac": 3.72, "Ac–Ac": 3.91}, "lowest_mixture_of_other_formulas": [{"formula": "KRhO2", "space_group": "R-3m", "share_of_atoms": 0.444, "formation_energy_eV_per_atom": -1.278, "structure_is_by_analogy": true}, {"formula": "Ac2O3", "space_group": "P-3m1", "share_of_atoms": 0.278, "formation_energy_eV_per_atom": -3.6, "structure_is_from": "the Materials Project"}, {"formula": "KAcO2", "space_group": "R-3m", "share_of_atoms": 0.222, "formation_energy_eV_per_atom": -2.775, "structure_is_by_analogy": true}, {"formula": "Rh", "share_of_atoms": 0.056}], "energy_above_that_mixture_meV_per_atom": 52}, "notes_on_the_results": {"notes": ["Through its 4 O, Rh shares edges with 4 Ac, and corners with 2 Rh (Rh–O–Rh 178°) and 1 Ac. Through its 7 O, Ac shares edges with 4 Rh and 5 Ac, and a corner with 1 Rh. That count leaves out K.", "Its electrons could fill whole bands, but these overlap the next by at least 1.24 eV."]}, "run_times": {"relaxation_and_ground_state": ["The learned potential PET-MAD, first guess at the structure, which DFT may not use (12 atoms): 20 s on 4 vCPUs (Intel Xeon).", "r²SCAN single point, 2 runs (12 atoms): 19 s (144 k-points, light settings) and 51 s (60 k-points, spin-polarised) on 4 vCPUs (Intel Xeon).", "r²SCAN single point, 18 runs (spin-polarised): from 22 s (12 atoms, 144 k-points, light settings) to 4.8 min (24 atoms, 320 k-points) on 16 vCPUs (Intel Xeon), summing to 28 min.", "r²SCAN relaxation, 6 runs (spin-polarised): from 3.0 min (12 atoms, 200 k-points, 7 steps) to 15 min (24 atoms, 320 k-points, 6 steps) on 16 vCPUs (Intel Xeon), summing to 46 min.", "r²SCAN single point with band energies (24 atoms, 320 k-points, bands at 178 k-points, spin-polarised): 3.6 min on 16 vCPUs (Intel Xeon).", "r²SCAN single point with density of states (24 atoms, 48 k-points, 384-point k-mesh for the density of states, spin-polarised): 3.8 min on 16 vCPUs (Intel Xeon).", "r²SCAN+SOC single point with density of states (24 atoms, 48 k-points, 384-point k-mesh for the density of states): 36 min on 16 vCPUs (Intel Xeon).", "Together these used 31 vCPU-hours."]}}